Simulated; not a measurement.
{"formula": "LuScNi4", "space_group": "F-43m", "property": "plasma frequency and Fermi velocity", "method": {"name": "r²SCAN", "program": "The DFT code and BoltzTraP2 26.3.1", "known_error": "In our tests on 28 metals, its plasma frequencies missed the measured ones by 13% in the median and were mostly too high, most of all in the magnets Fe and FeSn, at 1.7 and 2.6 times the measured."}, "notes": ["BoltzTraP2 interpolated the bands from 220 irreducible k-points. The sums over the Fermi surface are at 300 K, without spin–orbit coupling. The plasma frequency is Drude's, unscreened. All electrons are taken to have one mean free path λ, which isn't calculated. Correlations that make electrons heavier are left out."], "values": {"plasma_frequency_eV": 3.32, "rms_fermi_velocity_1e5_m_per_s": 3.12, "resistivity_times_mean_free_path_1e-16_ohm_m2": 15.3}, "structure": {"cell": {"a": 6.926}, "sites": [["Lu", "4a", 0, 0, 0], ["Sc", "4c", 0.25, 0.25, 0.25], ["Ni", "16e", 0.6248, 0.6248, 0.6248]], "relaxed_in": "r²SCAN", "starting_structure": "a calculated one from the Alexandria database"}, "ground_state": {"method": "r²SCAN", "program": "dft", "energy_above_hull_meV_per_atom": 1, "magnetic_order": "none"}, "notes_on_the_results": {"notes": ["On their own k-mesh, these sums have 0.60 states per eV and atom at the Fermi level."]}, "run_times": {"this_property": ["r²SCAN single point with band energies, 5 runs (6 atoms, 8×8×8 k-mesh): from 13 s (bands at 45 k-points) to 63 s (bands at 320 k-points) on 4 vCPUs (Intel Xeon), summing to 2.9 min.", "BoltzTraP2, band interpolation and Boltzmann transport, 3 runs (6 atoms, 7 bands): from 5 s (104 irreducible k-points) to 6 s (220 irreducible k-points) on 4 vCPUs (Intel Xeon), summing to 17 s.", "Together these used 13 vCPU-minutes."]}}